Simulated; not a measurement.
{"formula": "Mn2CoSnC", "space_group": "C2/m", "property": "a calculation that gave no result", "of": {"calculation": "magnetocrystalline anisotropy", "settings": {"functional": "r2SCAN", "self-consistent": false}}, "method": {"name": "magnetocrystalline anisotropy, for the crystal as relaxed in r²SCAN", "program": "dft"}, "notes": ["The remaining notes are on the crystal's structure and ground state.", "r²SCAN puts the magnetic metals Cr, Fe and Co too low in energy beside many of their compounds, so one that has been made can seem unstable, most of all where that element is among its competing phases. r²SCAN puts grey tin, the reference for Sn, about 0.1 eV per atom too far below white tin, the metal (against the real difference in Mehl et al., arXiv:2010.07168). So a metal's formation energy can be about 0.1 eV too high for each Sn atom, as our fit to measured intermetallics also finds, with a wide scatter. That changes its energy above the hull only where elemental Sn is a competing phase.", "r²SCAN can give a metal moments that are too large, or that the real one lacks, and can choose the wrong order."], "structure": {"cell": {"a": 5.746, "b": 5.669, "c": 3.95, "beta": 93.15}, "sites": [["Mn", "4e", 0.25, 0.25, 0], ["Co", "2c", 0, 0, 0.5], ["Sn", "2d", 0, 0.5, 0.5], ["C", "2a", 0, 0, 0]], "relaxed_in": "r²SCAN", "starting_structure": "a calculated one from the Alexandria database"}, "ground_state": {"method": "r²SCAN", "program": "dft", "energy_above_hull_meV_per_atom": 155, "magnetic_order": "antiferromagnetic"}, "notes_on_the_results": {"notes": ["The anisotropy is not settled, since the spins' response to spin–orbit coupling comes out unstable. An unstable response may be the method's fault, or the calculated collinear order may be no minimum.", "The remaining notes are on the crystal's structure and ground state.", "The crystal's relaxation began in space group P4/mmm with 5 atoms in the primitive cell, and didn't keep that symmetry."]}, "run_times": {"this_calculation": ["r²SCAN single point with force-theorem magnetic anisotropy, stopped by an error, 3 runs (10 atoms, 336 k-points, spin-polarised): 52 s to 1.9 min each on 16 vCPUs (AMD EPYC), summing to 3.9 min."]}}